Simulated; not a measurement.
{"formula": "MgHgS2", "space_group": "P3m1", "property": "band gap's change with temperature", "method": {"name": "the non-adiabatic theory of Allen, Heine and Cardona, with r²SCAN's electrons and harmonic phonons from displaced atoms in a supercell, and a learned potential's thermal expansion", "program": "VASP 6.6.1, with our DFT code for the Born charges, the electronic permittivity and the expansion's effect on the gap; UPET 0.3.1 for the learned potentials; phonopy 4.13.0 to test the phonons; and our own scripts for the force constants, the longest polar waves, Fröhlich's estimate and the expansion", "known_error": "In our tests on tetrahedral group IV, III–V and II–VI semiconductors, 12 slopes near 300 K were typically 12% off measurement, mostly too gentle, and 15 zero-point shifts 40% off (most against the values in Miglio et al., arXiv:2011.12765), mostly too large in size, but other crystals may err far more: in LiH the method missed nearly all of the gap's measured fall from 0 to 300 K."}, "notes": ["Each shift, and each change of the cell, is from the static crystal, whose atoms are at rest. A band edge's shift is positive upward in energy. The edges' wave vectors are the ground state's, and a real or warm crystal may order its valleys otherwise. Excitons, spin–orbit coupling and the phonons' anharmonicity are left out.", "The thermal expansion is by the quasi-harmonic approximation to first order, in the learned potential PET-OMAD, on a structure that the potential relaxed and DFT didn't. Its strains are put on the cell that is given, and DFT gives their effect on the gap.", "Such potentials' expansions are typically 10 to 20% off measurement, and sometimes far more, and they often err on which axis expands more.", "The phonons were calculated in one supercell, of 72 atoms and with one wave vector for its electrons, and interpolated to a mesh of 28×28×18, with a correction for longer polar waves.", "A broadening of the levels by 20 meV leaves the polar phonons' part of the slope unsure by about 20%, and usually too steep.", "The interpolation has the atoms' dipoles but not their quadrupoles, which overstates the piezoelectric coupling to sound, and can steepen the gap's fall by a few hundredths of a meV/K.", "With Hg, spin–orbit coupling can change an edge and its shift.", "The real gap of some compounds of Hg widens with warming. If this is such a crystal, even the slope's sign may be wrong. After our tests, and with our DFT code, this method gave PbTe +0.03 meV/K in all and −0.08 at a fixed lattice, against a measured +0.3 to +0.5 (quoted in arXiv:1809.02643).", "Fröhlich's binding, αħω, is what the field of the polar phonons alone would give a carrier at its band edge, and is only for comparison. Its mass is the square of the mean of √m over directions and over the edge's bands, a polar phonon's energy from the edge.", "The gap at 300 K is the ground state's gap without spin–orbit coupling plus the shift, so it has that gap's error."], "caution": "Some of these results are doubtful; see the notes after them.", "values": {"slope_at_300_K_meV_per_K": -0.31, "zero_point_shift_meV": -108, "shift_at_300_K_meV": -162, "change_from_0_to_300_K_meV": -54, "band_gap_at_300_K_in_r²SCAN_eV": 1.0, "by_vibrations_at_a_fixed_lattice": {"slope_at_300_K_meV_per_K": -0.29, "zero_point_shift_meV": -95, "shift_at_300_K_meV": -148}, "by_thermal_expansion": {"slope_at_300_K_meV_per_K": -0.03, "zero_point_shift_meV": -13, "shift_at_300_K_meV": -14}, "valence_edge_at_a_fixed_lattice": {"at": "Γ", "slope_at_300_K_meV_per_K": 0.2, "zero_point_shift_meV": 60, "shift_at_300_K_meV": 99}, "conduction_edge_at_a_fixed_lattice": {"at": "Γ", "slope_at_300_K_meV_per_K": -0.09, "zero_point_shift_meV": -36, "shift_at_300_K_meV": -49}, "frohlich_coupling": {"hole": 1.8, "electron": 0.77}, "frohlich_binding_meV": {"hole": 55, "electron": 23}, "frohlich_mass_m_e": {"hole": 0.87, "electron": 0.15}, "mean_electronic_permittivity": 5.7, "mean_static_permittivity": 11.4, "mean_polar_phonon_meV": 30, "mean_phonon_meV": 24, "rms_displacement_along_one_axis_pm": {"Mg": {"0 K": 6.1, "300 K": 12.8}, "S": {"0 K": 5.5, "300 K": 13.1}, "Hg": {"0 K": 4.8, "300 K": 18.4}}, "volume_change_in_a_learned_potential_percent": {"0 K": 0.53, "300 K": 0.57}, "axes_change_at_300_K_in_a_learned_potential_percent": {"a": 0.21, "c": 0.14}}, "structure": {"cell": {"a": 4.108, "c": 6.66}, "sites": [["Mg", "1a", 0, 0, 0], ["Hg", "1b", "1/3", "2/3", 0.4892], ["S", "1a", 0, 0, 0.6309], ["S", "1b", "1/3", "2/3", 0.105]], "relaxed_in": "r²SCAN", "starting_structure": "a calculated one from the Open Quantum Materials Database"}, "ground_state": {"method": "r²SCAN", "program": "our DFT code", "energy_above_hull_meV_per_atom": 40, "band_gap_eV": 1.16, "band_gap_with_spin_orbit_eV": 1.13, "magnetic_order": "none"}, "notes_on_the_results": {"notes": ["A second learned potential, PET-MAD, gives its own expansion, likewise of a structure that it relaxed, which moves the gap by −12 meV at 0 K and −14 meV at 300 K, with a slope of −0.029 meV/K.", "Halving that mesh moves the shifts at 0 and 300 K by 15 and 1 meV, and the slope by 0.07 meV/K, so they are rough.", "Hg moves so far that anharmonicity, which is left out, probably matters at 300 K.", "In VASP's runs for the vibrations, the gap between the wave vectors of the ground state's edges is 1.16 eV before any shift.", "The remaining notes are on the crystal's structure and ground state.", "Another structure of this formula, one from Alexandria in space group Pna2_1, lies 5 meV per atom below the crystal.", "Without spin–orbit coupling, a narrow gap in r²SCAN of a compound of Sb, Te, Hg or Tl can be too wide as well as too narrow."]}, "run_times": {"this_property": ["Our DFT code, r²SCAN single point, 8 runs (4 atoms): from 4 s (288 k-points) to 10 s (450 k-points) on 4 vCPUs (AMD EPYC), summing to 65 s.", "Our DFT code, r²SCAN DFPT permittivity and Born charges with their ground state (4 atoms, 288 k-points, 1,125-point k-mesh for the density and further k-points of its own for the field's response): 47 s on 4 vCPUs (AMD EPYC).", "The learned potential PET-OMAD, relaxation, and quasi-harmonic phonons in supercells (4-atom unit cell): 1.8 min on 4 vCPUs (AMD EPYC).", "Our DFT code, r²SCAN single point with band energies, 7 runs (4 atoms, 144 k-points, bands at 46 k-points): 8 to 10 s each on 4 vCPUs (AMD EPYC), summing to 64 s.", "The learned potential PET-MAD, relaxation, and quasi-harmonic phonons in supercells (4-atom unit cell): 2.1 min on 4 vCPUs (AMD EPYC)."]}}